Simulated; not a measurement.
{"formula": "Zr4ON", "space_group": "C2/c", "property": "orbital make-up of the electronic states", "method": {"name": "r²SCAN, with Löwdin's projections of the states", "program": "our DFT code", "known_error": "In our tests on 61 crystals, our DFT code and VASP agreed within 0.05 eV on a centre and 1 point on a share nine times in ten, but another choice of orbitals often changes a share by 10 to 60% of itself, and typically moves a centre by 0.1 eV, or by 0.3 for an early metal's d and 0.7 for a metal's p."}, "notes": ["Our DFT code projects the states on free atoms' orbitals, made orthogonal by Löwdin's method, and our own script averages over energy, so counts and shares are approximate.", "A shell's centre is the mean energy of the middle 80% of its filled states, over all its element's atoms, and its marks are the means around their 10% and 90% points. Its count includes its share of the bonds, so a formally empty shell has one too.", "What a shell has below the lowest energy that is counted, as in the 2s bands of N, O and F, is left out, so its count can be short.", "Energies are from the Fermi level, and states are counted down to −12 eV. A shell may have gaps between its marks, so its centre is a mean and needn't be a level. Weight in a distant band can pull a mark far out, and the centre too.", "Densities of states are of both spins, and are converged to about 5%, except beside narrow peaks and in dips. Those at the Fermi level are averaged over about 0.1 eV, so beside a steep edge they take in its tail.", "The rest of the states lies in shells that aren't named, such as most elements' outer s, or in no orbital, as between the atoms. Most metals' empty p shells aren't projected on, so their neighbours' counts and shares take in part of that weight."], "structure": {"cell": {"a": 6.541, "b": 13.012, "c": 5.589, "beta": 125.64}, "sites": [["Zr", "8f", 0.2409, 0.0591, 0.2425], ["Zr", "8f", 0.2502, 0.1859, 0.7458], ["O", "4e", 0, 0.4413, 0.25], ["N", "4e", 0, 0.9357, 0.25]], "relaxed_in": "r²SCAN", "starting_structure": "a calculated one from the Alexandria database"}, "values": {"filled_shells": {"Zr 4d": {"electrons_per_atom": 2.8, "centre_eV": -2.03, "lower_mark_eV": -6.3, "upper_mark_eV": -0.3}, "O 2p": {"electrons_per_atom": 4.9, "centre_eV": -7.17, "lower_mark_eV": -7.6, "upper_mark_eV": -5.5}, "N 2p": {"electrons_per_atom": 4.1, "centre_eV": -5.23, "lower_mark_eV": -5.8, "upper_mark_eV": -3.8}}, "states_at_the_fermi_level_per_eV_per_atom": 0.64, "mean_states_per_eV_per_atom_in_ranges_from_the_fermi_level": {"−1.5 to 0 eV": 0.7, "−0.3 to 0 eV": 0.82, "0 to 0.3 eV": 0.54, "0 to 1.5 eV": 0.61}, "shares_at_the_fermi_level_percent": {"Zr 4d": 86, "N 2p": 4, "O 2p": 3, "the rest": 7}, "states_at_the_fermi_level_per_eV_per_atom_of_its_element": {"Zr 4d": 0.82, "O 2p": 0.1, "N 2p": 0.16}}, "ground_state": {"method": "r²SCAN", "program": "our DFT code", "energy_above_hull_meV_per_atom": 127, "magnetic_order": "none"}, "notes_on_the_results": {"notes": ["Within 1.5 eV of the Fermi level the density of states, per eV and atom and averaged over about 0.1 eV, is highest (0.91) at −0.25 eV. Within 1.5 eV of the Fermi level it is lowest (0.46) at +0.35 eV.", "The remaining notes are on the crystal's structure and ground state.", "Another structure of this formula, one from Alexandria in space group I4_1md, lies 106 meV per atom below the crystal."]}, "run_times": {"this_property": ["Our DFT code, r²SCAN single point with density of states (12 atoms, 7×7×7 k-mesh, 14×14×14 k-mesh for the density of states): 52 s on 16 vCPUs (AMD EPYC)."]}}